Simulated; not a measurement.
{"material": "amorphous Ge₂₆In₈Te₃₅Se₃₁", "family": "infrared chalcogenide glasses", "design": {"base": "Te", "second": "Se", "second_percent": 31, "third": "Ge", "third_percent": 26, "fourth": "In", "fourth_percent": 8}, "nominal_atomic_percent": {"Ge": 26.0, "In": 8.0, "Se": 31.0, "Te": 35.0}, "method": "One cell of this glass, which learned potentials quenched from the melt and DFT then relaxed. One cell's values scatter about the glass's. The melts were cooled under a load, which was chosen to bring six trial glasses near their measured densities. So fast a quench leaves more disorder than a real glass has, and the composition may really crystallise or unmix. VASP then calculated the cells in r²SCAN+rVV10 at one k-point, without spin. A cell counts as relaxed if no force is over 0.15 eV/Å. A learned potential proposes how the ions follow a strain or a field, and directions in which it slides are pinned. That can leave one cell's modulus a fifth too high. The moduli are Voigt's averages, an upper bound. Neighbours are counted within 0.4 Å of the sum of their covalent radii but not across four-membered rings, and their means are over the atoms. The mean bond length averages each kind of bond's median. The formation energy is from the elements' crystals and molecules, whose runs had their own cutoff and k-meshes, with no correction. The electrons' responses are plain r²SCAN's. The spectrum is of independent electrons on a finer mesh, with the empty bands raised by HSE06's shift. Tauc's line is fitted where α is 100,000 to 400,000 per cm. The index is at 1550 nm, from that spectrum alone. The index leaves out the defects' absorption, below the Tauc gap or under 0.25 eV in r²SCAN. A nearly gapless cell's index can be a fifth from the others'.", "check_against_measurements": {"summary": "Against measurements on chalcogenide films and glasses, this method's mean error, and its root-mean-square error in a change, were: density 3% low and 4% (32 cases, and 1 with no value); Young's modulus 14% low and 20% (32 cases); index 7% high and 11% (18 cases); dielectric constant κ 4% high and 24% (8 cases, and 2 with no value); Tauc gap 22% low and 29% (27 cases). Over amorphous materials of all sorts, they were 1% high and 2% for 50 bond lengths, and 1% high and 13% for 53 coordination numbers. Between like materials the Tauc gap did no better than predicting no change. There were too few cases to judge dielectric constant κ. No formation energy or thermal conductivity was compared.", "properties": {"density": {"bar": "met", "least_change_taken_as_resolved": "10%"}, "Young's modulus": {"bar": "missed, with an error in a change of 20%, against a bar of 13% and 44% for predicting no change", "least_change_taken_as_resolved": "22%"}, "refractive index": {"bar": "missed, with an error in a change of 11%, against a bar of 3.5% and 22% for predicting no change", "least_change_taken_as_resolved": "13%"}, "mean bond length": {"bar": "missed, with an error in a change of 2.7% among films, against a bar of 2% and 22% for predicting no change", "least_change_taken_as_resolved": "4%"}, "mean coordination number": {"bar": "missed, with an error in a change of 13% (15% among films), against a bar of 10% and 69% for predicting no change", "least_change_taken_as_resolved": "17%"}}, "failed": {"Tauc gap, between like materials": "an error in a change of 29%, against a bar of 9% and 24% for predicting no change"}}, "atoms_in_the_cell": {"Ge": 26, "In": 8, "Se": 31, "Te": 35}, "density_g_per_cm3": 5.137, "youngs_modulus_gpa": 21.243, "mean_coordination": 2.84, "mean_bond_length_angstrom": 2.598, "formation_energy_ev_per_atom": -0.135, "static_dielectric_constant": 18.372, "refractive_index": 3.568, "tauc_gap_ev": 0.845, "bulk_modulus_gpa": 16.92, "shear_modulus_gpa": 8.229, "electronic_dielectric_constant": 11.277, "hse06_gap_between_levels_at_gamma_ev": 0.742, "failures": [], "structure_from_the_learned_potential": {"cubic_cell_side_angstrom": 14.572, "positions_angstrom": {"Ge": [[13.808, 11.54, 11.406], [2.144, 9.468, 10.15], [14.318, 1.177, 12.81], [6.07, 10.106, 6.84], [1.497, 11.065, 14.566], [7.265, 2.64, 13.703], [1.823, 3.305, 11.215], [4.2, 3.518, 1.361], [10.85, 5.673, 10.617], [0.538, 7.424, 2.877], [8.436, 12.22, 5.296], [10.748, 13.717, 13.65], [13.23, 4.587, 10.823], [9.784, 6.128, 6.544], [2.593, 8.825, 5.667], [1.382, 10.85, 2.539], [8.221, 7.618, 14.402], [0.111, 1.817, 4.606], [11.445, 6.991, 1.262], [12.915, 8.552, 9.272], [7.156, 14.034, 12.205], [4.596, 12.064, 3.607], [9.461, 9.773, 0.223], [2.411, 0.931, 1.956], [6.075, 2.615, 11.452], [6.432, 5.159, 6.156]], "In": [[3.634, 4.904, 4.218], [11.167, 1.913, 4.885], [5.289, 10.19, 13.892], [14.497, 2.063, 7.851], [9.69, 2.403, 11.021], [9.754, 12.984, 2.422], [13.897, 7.962, 13.021], [13.303, 0.139, 1.758]], "Se": [[9.209, 6.236, 1.499], [11.656, 1.812, 0.671], [12.271, 2.376, 10.419], [13.296, 3.389, 5.767], [7.673, 6.568, 7.569], [9.153, 14.375, 10.973], [0.634, 4.228, 9.212], [2.876, 5.42, 1.732], [4.2, 2.324, 3.442], [1.896, 1.583, 6.076], [9.441, 3.493, 13.37], [11.434, 9.358, 1.501], [13.981, 14.139, 8.03], [14.187, 9.678, 3.671], [13.169, 14.524, 4.387], [1.589, 11.464, 11.582], [8.046, 11.242, 1.419], [10.87, 8.086, 10.29], [5.271, 0.397, 11.096], [10.678, 12.077, 4.669], [1.55, 0.984, 11.104], [12.026, 6.311, 13.632], [11.917, 12.544, 1.015], [12.829, 10.373, 13.211], [0.559, 2.527, 2.415], [5.871, 6.284, 4.184], [7.605, 3.463, 9.854], [0.202, 7.651, 10.533], [3.801, 11.954, 0.387], [3.31, 1.95, 14.461], [13.197, 10.913, 9.194]], "Te": [[5.198, 1.736, 7.242], [0.829, 13.986, 0.087], [7.922, 6.194, 12.14], [2.684, 12.057, 8.103], [2.029, 13.108, 3.868], [7.871, 10.222, 8.665], [7.321, 9.904, 4.596], [1.437, 6.489, 5.436], [7.203, 14.094, 4.03], [4.857, 12.468, 6.449], [7.49, 2.843, 5.641], [10.05, 11.005, 12.512], [9.872, 1.109, 7.244], [12.693, 13.874, 11.644], [7.084, 11.419, 11.994], [10.626, 8.537, 5.955], [9.621, 4.541, 4.445], [7.225, 0.221, 0.086], [0.258, 4.394, 12.981], [12.873, 5.913, 3.093], [11.099, 4.613, 8.141], [13.119, 7.821, 6.779], [5.923, 8.006, 0.883], [3.576, 9.421, 3.327], [8.311, 12.846, 7.859], [6.623, 4.25, 0.996], [4.336, 8.297, 7.505], [6.329, 7.969, 10.721], [9.776, 1.328, 2.371], [1.673, 8.253, 14.47], [0.973, 10.838, 6.259], [4.17, 4.394, 11.424], [3.782, 8.31, 12.16], [4.184, 4.27, 7.198], [11.452, 13.535, 8.021]]}}, "structure_relaxed_by_dft": {"cubic_cell_side_angstrom": 14.647, "positions_angstrom": {"Ge": [[13.919, 11.666, 11.435], [2.081, 9.58, 10.172], [14.466, 1.031, 12.922], [6.016, 10.109, 6.946], [1.712, 11.273, 0.202], [7.323, 2.642, 13.684], [1.791, 3.289, 11.359], [4.237, 3.386, 1.38], [10.939, 5.763, 10.702], [0.593, 7.549, 2.841], [8.454, 12.332, 5.326], [10.784, 13.779, 13.614], [13.335, 4.677, 10.904], [9.84, 6.196, 6.562], [2.568, 8.813, 5.627], [1.607, 11.019, 2.674], [8.291, 7.682, 14.362], [0.019, 1.724, 4.824], [11.478, 7.079, 1.249], [13.026, 8.602, 9.355], [7.191, 14.111, 12.151], [5.079, 12.034, 3.845], [9.501, 9.865, 0.143], [2.615, 0.923, 2.491], [6.085, 2.667, 11.477], [6.423, 5.196, 6.067]], "In": [[3.527, 4.941, 4.245], [11.147, 1.827, 4.984], [5.371, 10.278, 13.733], [14.359, 2.087, 8.074], [9.686, 2.459, 10.937], [9.808, 13.072, 2.319], [13.84, 8.053, 13.045], [13.384, 0.165, 1.833]], "Se": [[9.235, 6.309, 1.446], [11.746, 1.95, 0.849], [12.328, 2.451, 10.426], [13.268, 3.363, 5.873], [7.674, 6.655, 7.466], [9.22, 14.482, 10.957], [0.686, 4.243, 9.323], [2.831, 5.243, 1.693], [4.356, 2.303, 3.584], [1.798, 1.533, 6.292], [9.497, 3.504, 13.333], [11.455, 9.451, 1.458], [13.987, 14.199, 7.95], [14.364, 9.874, 3.593], [13.132, 14.535, 4.479], [1.594, 11.512, 11.792], [8.065, 11.376, 1.285], [10.954, 8.2, 10.359], [5.313, 0.447, 11.062], [10.65, 12.145, 4.597], [1.557, 0.963, 11.168], [11.993, 6.388, 13.672], [12.002, 12.682, 0.972], [12.854, 10.512, 13.217], [0.62, 2.337, 2.599], [5.793, 6.29, 4.089], [7.552, 3.53, 9.822], [0.22, 7.671, 10.627], [3.976, 12.063, 0.32], [3.307, 1.504, 0.236], [13.434, 10.953, 9.213]], "Te": [[5.204, 1.763, 7.202], [0.852, 13.885, 0.075], [7.894, 6.27, 12.094], [2.66, 12.037, 8.206], [2.129, 13.299, 4.033], [8.15, 9.983, 8.42], [7.148, 10.083, 4.578], [1.339, 6.491, 5.432], [7.077, 14.146, 4.075], [4.922, 12.57, 6.71], [7.551, 2.889, 5.615], [10.232, 11.14, 12.511], [9.877, 0.992, 7.35], [12.778, 13.998, 11.61], [7.123, 11.519, 11.817], [10.824, 8.563, 6.024], [9.675, 4.58, 4.478], [7.276, 0.204, 14.614], [0.221, 4.372, 13.127], [12.959, 6.062, 3.079], [11.048, 4.668, 8.236], [13.272, 7.79, 6.896], [5.96, 8.113, 0.718], [3.64, 9.36, 3.299], [8.407, 12.7, 7.956], [6.645, 4.192, 0.974], [4.244, 8.277, 7.535], [6.365, 8.195, 10.755], [9.806, 1.342, 2.395], [1.465, 8.567, 14.61], [1.056, 10.956, 6.165], [4.099, 4.349, 11.864], [3.806, 8.426, 12.088], [4.205, 4.295, 7.192], [11.504, 13.49, 8.092]]}}, "run_times": ["melt and quench on a learned NEP in LAMMPS, and an anneal on PET-MAD-S 1.6, 6 runs (100 atoms): 1,292 to 1,519 s each on 4 vCPUs (AMD EPYC).", "r²SCAN+rVV10 relaxation in VASP, 6 runs (100 atoms): 858 to 1,656 s each on 16 vCPUs (AMD EPYC, Intel Xeon).", "r²SCAN response to a field in VASP, 4 runs (100 atoms): 1,542 to 2,868 s each on 16 vCPUs (AMD EPYC, Intel Xeon).", "r²SCAN+rVV10 force constants in VASP, 4 runs (100 atoms): 550 to 994 s each on 16 vCPUs (AMD EPYC).", "r²SCAN+rVV10 elastic constants in VASP, 6 runs (100 atoms): 864 to 1,464 s each on 16 vCPUs (AMD EPYC, Intel Xeon).", "HSE06 levels in VASP, 4 runs (100 atoms): 212 to 399 s each on 16 vCPUs (AMD EPYC).", "r²SCAN optical spectrum in VASP, 4 runs (100 atoms): 429 to 762 s each on 16 vCPUs (AMD EPYC, Intel Xeon)."]}